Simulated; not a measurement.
{"formula": "Y3IrPt2In3", "space_group": "P-62m", "property": "Mössbauer parameters", "of": {"nucleus": "193Ir"}, "method": {"name": "r²SCAN", "program": "dft", "known_error": "These runs use's own PAW data, which differ from the ground state's."}, "notes": ["Spin–orbit coupling is left out, which can move the gradients at and beside Ir, Pt and In. In our tests it moved some heavy elements' by next to nothing, and Bi's in Bi₂Se₃ by over half."], "structure": {"cell": {"a": 7.558, "c": 3.931}, "sites": [["Y", "3f", 0.4034, 0, 0], ["Ir", "1a", 0, 0, 0], ["Pt", "2d", "1/3", "2/3", 0.5], ["In", "3g", 0.745, 0, 0.5]], "relaxed_in": "r²SCAN", "starting_structure": "a calculated one from the Open Quantum Materials Database"}, "values": {"sites": {"Ir": {"isomer_shift_mm_per_s": 0.42, "quadrupole_splitting_mm_per_s": 2.32, "Vzz_1e21_V_per_m2": 15.0, "asymmetry": 0, "Vzz_axis": "along c"}}}, "ground_state": {"method": "r²SCAN", "program": "dft", "energy_above_hull_meV_per_atom": 0, "magnetic_order": "none"}, "notes_on_the_results": {"notes": ["The parameters are for atoms at rest. Velocities are for the γ ray of 73 keV. The splitting has the sign of eQVzz, for the ground level's tabulated quadrupole moment Q of +751 mb (Stone, IAEA, INDC(NDS)-0833, 2021).", "By Löwdin's projections in the DFT code, Ir's d orbitals hold 8.21 electrons, and dxy + dx²−y² − (dxz + dyz)/2 − dz² is +0.06, with z along the axis of Vzz. These counts move charge from anions to cations, so they compare only between sites with like neighbours, and to about 0.03 electron. A positive imbalance makes Vzz more positive, but uneven p orbitals, which aren't counted, often outweigh it.", "The isomer shift is against Ir metal, from the density at the nucleus by a straight line that is fitted to the measured shifts of 7 sites. So few sites make the known error itself unsure, and five of them are complex ions, which we calculated in salts of our own choice."]}, "run_times": {"this_property": ["r²SCAN single point with electric field gradients (9 atoms, 2,541 k-points): 2.6 min on 4 vCPUs (Intel Xeon).", "r²SCAN single point with electric field gradients on a coarser k-mesh as a check (9 atoms, 1,296 k-points): 53 s on 4 vCPUs (Intel Xeon).", "r²SCAN single point (9 atoms, 637 k-points): 29 s on 4 vCPUs (AMD EPYC).", "Together these used 16 vCPU-minutes."]}}